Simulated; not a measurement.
{"formula": "Sc3Cu2In4", "space_group": "C2/m", "property": "electric field gradients and quadrupole couplings", "method": {"name": "r²SCAN", "program": "dft", "known_error": "In our tests on 74 crystals, none a known magnet or with a U, 83 quadrupole couplings lay typically 10% from the measured ones, but small ones can be far off, and in four salts with nearly degenerate d orbitals Fe's Mössbauer splittings were mostly 1.6 to 3 times too large."}, "notes": ["The gradients are for atoms at rest. Vzz is the tensor's principal value of largest size. A coupling is the size of eQVzz/h, for the isotope's tabulated quadrupole moment Q (Stone, IAEA, INDC(NDS)-0833, 2021). A site's number counts its element's sites in the structure's order.", "Spin–orbit coupling is left out, which can move the gradients at and beside In. In our tests it moved some heavy elements' by next to nothing, and Bi's in Bi₂Se₃ by over half.", "The gradients are those of the magnetic state, whose order, uneven filling of the orbitals or slight distortion can give a site a gradient or an asymmetry that the structure's symmetry forbids. Where it makes a site's atoms differ, the largest is given. An NQR line leaves out the hyperfine field of that order, which would split it."], "caution": "The crystal's structure or ground state is in some doubt; see the notes after the results.", "structure": {"cell": {"a": 10.337, "b": 4.636, "c": 8.592, "beta": 119.03}, "sites": [["Sc", "2a", 0, 0, 0], ["Sc", "4i", 0.3385, 0, 0.3349], ["Cu", "4i", 0.3937, 0, 0.7186], ["In", "4i", 0.0708, 0, 0.3918], ["In", "4i", 0.295, 0, 0.9432]], "relaxed_in": "r²SCAN", "starting_structure": "a calculated one from the Alexandria database"}, "values": {"sites": {"Sc1": {"Vzz_1e21_V_per_m2": -2.86, "asymmetry": 0.52, "isotope": "45Sc", "quadrupole_coupling_size_MHz": 15.2, "highest_NQR_line_MHz": 3.17}, "Sc2": {"Vzz_1e21_V_per_m2": -2.87, "asymmetry": 0.34, "isotope": "45Sc", "quadrupole_coupling_size_MHz": 15.3, "highest_NQR_line_MHz": 3.24}, "Cu": {"Vzz_1e21_V_per_m2": 1.99, "asymmetry": 0.15, "Vzz_axis": "at 89° to its shortest bond (to In)", "isotope": "63Cu", "quadrupole_coupling_size_MHz": 10.6, "highest_NQR_line_MHz": 5.31}, "In1": {"Vzz_1e21_V_per_m2": 15.1, "asymmetry": 0.63, "isotope": "115In", "quadrupole_coupling_size_MHz": 283, "highest_NQR_line_MHz": 45.5}, "In2": {"Vzz_1e21_V_per_m2": 9.48, "asymmetry": 0.57, "isotope": "115In", "quadrupole_coupling_size_MHz": 177, "highest_NQR_line_MHz": 28.7}}}, "ground_state": {"method": "r²SCAN", "program": "dft", "energy_above_hull_meV_per_atom": 49, "magnetic_order": "ferromagnetic"}, "notes_on_the_results": {"notes": ["By Löwdin's projections, Cu's d orbitals hold 9.73 electrons, and dxy + dx²−y² − (dxz + dyz)/2 − dz² is −0.03, with z along the axis of Vzz. These counts move charge from anions to cations, so they compare only between sites with like neighbours, and to about 0.03 electron. A positive imbalance makes Vzz more positive, but uneven p orbitals, which aren't counted, often outweigh it.", "At Sc1, Sc2, In1 and In2, a coarser mesh of k-points may change the gradient by up to a quarter, or by 0.04 × 10²¹ V/m² where it is small.", "The remaining notes are on the crystal's structure and ground state.", "DFT often gives a metal weak moments that the real one lacks, so this one's may not be real."]}, "run_times": {"this_property": ["r²SCAN single point with electric field gradients, 2 runs (9 atoms, spin-polarised): 82 s (1,080 k-points) and 2.0 min (2,304 k-points) on 16 vCPUs (AMD EPYC).", "r²SCAN single point (9 atoms, 540 k-points, spin-polarised): 45 s on 16 vCPUs (AMD EPYC).", "Together these used 66 vCPU-minutes."]}}